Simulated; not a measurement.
{"formula": "BiCoSe", "space_group": "P2_13", "property": "relaxed structure and formation energy", "method": {"name": "r²SCAN", "program": "dft", "known_error": "On compounds other than oxides and halides in our tests, it missed measured formation enthalpies by 0.06 eV per atom and volumes by 1.6% on average. Its competing phases and elements may have used any of our builds. Put on one zero, their energies agreed within 0.13 meV per atom in nine of ten, but about one magnetic run in fifty ended in another state."}, "notes": ["A learned potential took the relaxation's first steps, and DFT finished it. No distortion of lower symmetry was looked for, except any that an order of spins or orbitals brings, so the crystal may be unstable against one.", "The values with spin–orbit coupling rest on a further run, with no atom moved. All the others leave it out. In our tests on four compounds of Pb, formation energies lay 0.12 eV per atom below measured enthalpies on average without the coupling, and 0.03 below with it.", "The hull is built from a list of measured and predicted phases of these elements, in the same method. Most of those were relaxed by a learned potential and then loosely by DFT, which in a few left the potential's cell as it was.", "In our tests the cohesive energies of 22 transition metals missed by 0.4 eV per atom on average, and a compound carries its elements' errors in proportion.", "Without spin–orbit coupling, which lowers free atoms of Tl, Pb, Bi and Po, the cohesive energy is too high.", "Without spin–orbit coupling, the gap in r²SCAN of a compound of Pb, Bi or Po can be far wider than the real one, as it is in PbTe and Bi₂Te₃.", "With spin–orbit coupling a gap in r²SCAN is usually too narrow, so it needn't be nearer the real one than the gap without.", "r²SCAN puts the magnetic metals Cr, Fe and Co too low in energy beside many of their compounds, so this crystal's energy above the hull may be too high."], "caution": "Some of these results are doubtful; see the notes after them.", "structure": {"cell": {"a": 6.133}, "sites": [["Bi", "4a", 0.3658, 0.3658, 0.3658], ["Co", "4a", 0.0172, 0.0172, 0.0172], ["Se", "4a", 0.6257, 0.6257, 0.6257]], "relaxed_in": "r²SCAN", "before_relaxation": {"source": "a calculated one from the Alexandria database", "space_group": "P2_13", "cell": {"a": 6.16}, "sites": [["Bi", "4a", 0.3643, 0.3643, 0.3643], ["Co", "4a", 0.0201, 0.0201, 0.0201], ["Se", "4a", 0.6272, 0.6272, 0.6272]]}}, "values": {"formation_energy_eV_per_atom": -0.124, "energy_above_hull_meV_per_atom": 115, "cohesive_energy_eV_per_atom": 3.3, "band_gap_eV": 0.39, "gap_is_direct": false, "least_direct_gap_eV": 0.54, "density_g_per_cm3": 9.99, "volume_Å3_per_atom": 19.22, "magnetic_order": "none", "formation_energy_with_spin_orbit_eV_per_atom": -0.094, "band_gap_with_spin_orbit_eV": 0.28, "least_direct_gap_with_spin_orbit_eV": 0.48, "dimensions_of_bonding": 3, "is_polar": false, "nearest_neighbours_Å": {"Co–Se": 2.45, "Bi–Co": 2.63}, "neighbours": {"Bi": "3 Co at 2.63 Å and 7 Se (1 at 2.76, 3 at 3.35 and 3 at 3.45 Å)", "Co": "3 Se at 2.45 Å and 3 Bi at 2.63 Å", "Se": "3 Co at 2.45 Å and 7 Bi (1 at 2.76, 3 at 3.35 and 3 at 3.45 Å)"}, "shortest_distances_of_other_pairs_Å": {"Bi–Bi": 3.76}, "lowest_mixture_of_other_formulas": [{"formula": "Bi2Se3", "space_group": "R-3m", "share_of_atoms": 0.556, "formation_energy_eV_per_atom": -0.431, "structure_is_from": "the Materials Project"}, {"formula": "Co", "share_of_atoms": 0.333}, {"formula": "Bi", "share_of_atoms": 0.111}], "energy_above_that_mixture_meV_per_atom": 115}, "notes_on_the_results": {"notes": ["With a gap as narrow as this crystal's, r²SCAN can put the wrong valley lowest, as it does in Ge.", "Through its 7 Se, Bi shares faces with 6 Bi and 1 Co, edges with 6 Bi and 6 Co, and corners with 12 Bi and 6 Co. Through its 3 Se, Co shares a face with 1 Bi, edges with 6 Bi, and corners with 6 Bi and 6 Co (Co–Se–Co 118°).", "The formation energy is relative to rhombohedral Bi, ferromagnetic fcc Co (lower in r²SCAN than its usual form) and trigonal Se.", "Learned potentials relaxed some other structures of this formula and put them higher, and DFT didn't calculate them, so one may still be lower. The nearest is in space group Pbca, and is estimated to lie about 15 meV per atom higher.", "The relaxed crystal is itself among the listed phases, one built by analogy with a form of BiRhSe.", "No moments survive from a start with parallel spins.", "The band gap is indirect, from a point near k = (0.3, 0, 0.29) to a point near k = (0.09, 0, 0). The least direct gap lies at a point near k = (0.22, 0, 0). Here k is in the reciprocal axes of the conventional cell.", "Spin–orbit coupling changes the gap by at most a third, and on average narrows the direct gaps by under a third of the least one, so the bands are taken not to be inverted by it."]}, "run_times": {"relaxation_and_ground_state": ["The learned potential PET-OMat, first guess at the structure, which DFT may not use (12 atoms): 8 s on 4 vCPUs (Intel Xeon).", "r²SCAN single point, 4 runs (12 atoms): from 6 s (54 k-points) to 17 s (54 k-points, spin-polarised) on 4 vCPUs, summing to 48 s.", "r²SCAN relaxation (12 atoms, 5×5×5 k-mesh, 5 steps): 17 s on 4 vCPUs (Intel Xeon).", "r²SCAN single point with band energies, 3 runs (12 atoms, 5×5×5 k-mesh): from 14 s (bands at 14 k-points) to 28 s (bands at 37 k-points) on 4 vCPUs, summing to 61 s.", "r²SCAN+SOC single point with band energies, 2 runs (12 atoms, 54 k-points): 11 s (bands at 13 k-points) and 12 s (with a search for the band edges over many further k-points) on 16 vCPUs (AMD EPYC).", "Together these used 15 vCPU-minutes."]}}